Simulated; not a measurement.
{"formula": "Sc2Ge2O7", "space_group": "C2/m", "property": "core-level shift in X-ray photoemission", "of": {"line": "Ge 3d", "reference": "germanium, in space group 227"}, "method": {"name": "r²SCAN without spin–orbit coupling, with a core electron taken out of one atom in a supercell of 55 atoms, and the valence electrons relaxed (ΔSCF). Our own script subtracts the reference crystal's result", "program": "VASP 6.6.1, with our DFT code and pydefect 0.10.1 for a charged supercell's images", "known_error": "In our tests on 16 lines of oxides with a gap, 11 shifts were 0.4 to 1.5 eV above the measured ones, by 1.1 on average, and the others, which were Ti's and those of the narrow-gap Bi₂O₂Se, were up to 0.8 below them."}, "notes": ["The hole leaves the supercell charged. The screening part includes a correction of +0.66 eV for its periodic images, with the electrons' permittivity of 3.5 to 3.7 that our DFT code gives in r²SCAN.", "Where Ge is bonded to oxygen or fluorine, as here, its line is less sure than usual. In our tests on oxides, a second code's shifts differed from VASP's by 0.3 to 0.5 eV.", "Counted from the valence band's top, as the known error's measurements of such crystals are too, a shift tells as much of that top as of the atom's charge. Counted from the Fermi level, as most spectra are, the line would lie higher by up to that top's real distance from the conduction band. The top is r²SCAN's, whose error differs between kinds of state, so a small shift between two crystals with unlike tops may be the functional's.", "The reference is counted from its valence band's top, so the shift is higher than it would be from its Fermi level, by up to its gap. The reference's hole is corrected for its periodic images, and that is subtracted with it.", "A positive shift is a higher binding energy than the reference's. The initial-state part is from the level's depth in the ground state, and the screening part is positive where the hole is screened less well than in the reference. Satellites, vibrations and surfaces are left out.", "The level's depth is from the crystal's own cell, and the screening part from two runs of the supercell with the same settings, with the hole and without. There the hole's atom is a species of its own, and the others may have softer PAW files.", "The reference was calculated at its measured structure.", "The remaining notes are on the crystal's structure and ground state.", "The gap in r²SCAN is typically 20 to 30% too narrow, by our tests."], "structure": {"cell": {"a": 6.569, "b": 8.696, "c": 4.921, "beta": 102.68}, "sites": [["Sc", "4g", 0, 0.3093, 0], ["Ge", "4i", 0.2369, 0, 0.4039], ["O", "2c", 0, 0, 0.5], ["O", "4i", 0.4128, 0, 0.7296], ["O", "8j", 0.2382, 0.1669, 0.2046]], "relaxed_in": "r²SCAN", "starting_structure": "a calculated one from the Open Quantum Materials Database"}, "values": {"binding_energy_from_the_valence_band_top_eV": 28.17, "binding_energy_shift_eV": -1.19, "initial_state_part_eV": -2.33, "screening_part_eV": 1.14, "counted_from": "the valence band's top", "reference_counted_from": "the valence band's top"}, "ground_state": {"method": "r²SCAN", "program": "our DFT code", "energy_above_hull_meV_per_atom": 11, "magnetic_order": "none"}, "notes_on_the_results": {"notes": ["The remaining notes are on the crystal's structure and ground state.", "The crystal lies 11 meV per atom above another structure of this formula, one from the Materials Project in space group Fd-3m."]}, "run_times": {"this_property": ["Our DFT code, r²SCAN DFPT permittivity and Born charges with their ground state (11 atoms, 80 k-points, 80-point k-mesh for the density and further k-points of its own for the field's response): 8 s on 16 vCPUs (AMD EPYC).", "Our DFT code, r²SCAN DFPT permittivity and Born charges with their ground state (2 atoms, 9×9×9 k-mesh, 9×9×9 k-mesh for the density and further k-points of its own for the field's response): 6 s on 4 vCPUs (AMD EPYC).", "pydefect, image-charge correction, 2 runs: 2 to 3 s each on 4 vCPUs (AMD EPYC).", "Its runs, timed or not, include those on its reference."]}}